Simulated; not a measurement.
{"formula": "NaPb2GaBr6", "space_group": "R3", "property": "effective masses", "method": {"name": "r²SCAN+rVV10 without spin–orbit coupling or phonons, as the bare bands' conductivity masses, averaged over each edge's carriers at 300 K", "program": "The DFT code and BoltzTraP2 26.3.1", "known_error": "Without spin–orbit coupling, masses in compounds of Tl, Pb, Bi, Po or At can be far off, and in our tests on two lead chalcogenides were about four times the measured ones or more."}, "notes": ["A carrier's mass is the harmonic mean over directions.", "The distance to the next band is the least at one k-point, among the states within 0.1 eV of the edge.", "Spin–orbit coupling on its heavy atoms can change the masses markedly.", "Coordinates of k are in the reciprocal axes of the conventional cell.", "The remaining notes are on the crystal's structure and ground state.", "Without spin–orbit coupling, the gap in r²SCAN+rVV10 of a halide of Tl or Pb is typically about 10% too narrow.", "With spin–orbit coupling a gap in r²SCAN+rVV10 is usually too narrow, so it needn't be nearer the real one than the gap without."], "values": {"electron_mass_mₑ": 1.1, "electron_masses_by_direction_mₑ": {"in the ab plane": 1.1, "along c": 1.0}, "electron_density_of_states_mass_mₑ": 3.4, "effective_density_of_conduction_states_at_300_K_per_cm3": 1.6e+20, "conduction_bottom_at": "zone-boundary point k = (0, 0.5, 1)", "distance_to_the_next_conduction_band_eV": 0.0, "hole_mass_mₑ": 2.1, "hole_masses_by_direction_mₑ": {"in the ab plane": 2.3, "along c": 1.7}, "hole_density_of_states_mass_mₑ": 2.0, "effective_density_of_valence_states_at_300_K_per_cm3": 7e+19, "valence_top_at": "zone-boundary point k = (0, 0, 1.5)", "distance_to_the_next_valence_band_eV": 0.74}, "structure": {"cell": {"a": 7.566, "c": 20.517}, "sites": [["Na", "3a", 0, 0, 0], ["Pb", "3a", 0, 0, 0.1941], ["Pb", "3a", 0, 0, 0.6896], ["Ga", "3a", 0, 0, 0.4954], ["Br", "9b", 0.0097, 0.3199, 0.5977], ["Br", "9b", 0.037, 0.6747, 0.762]], "relaxed_in": "r²SCAN+rVV10", "starting_structure": "a calculated one from the Alexandria database"}, "ground_state": {"method": "r²SCAN+rVV10", "program": "dft", "energy_above_hull_meV_per_atom": 82, "magnetic_order": "none"}, "run_times": {"this_property": ["r²SCAN+rVV10 single point with band energies (10 atoms, 3×3×3 k-mesh, bands at 35 k-points): 30 s on 4 vCPUs (Intel Xeon).", "r²SCAN+rVV10 single point with band energies, 5 runs (10 atoms, 3×3×3 k-mesh): from 4 s (bands at 49 k-points) to 39 s (bands at 320 k-points) on 16 vCPUs, summing to 2.0 min.", "BoltzTraP2, band interpolation and Boltzmann transport (10 atoms, 5 bands, 578 irreducible k-points): 32 s on 4 vCPUs (AMD EPYC).", "Together these used 36 vCPU-minutes."]}}